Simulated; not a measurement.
{"formula": "Na2PbVCl6", "space_group": "R3", "property": "refractive index and optical absorption", "method": {"name": "r²SCAN+U+rVV10 by independent particles, moved to HSE06's gap, without excitons, local fields, phonons or spin–orbit coupling", "program": "dft", "known_error": "We have no test on magnets, and in our tests on 54 other crystals with direct gaps over 1.2 eV, it missed the refractive index measured below the gap by 3% on average."}, "notes": ["In a magnet one shift for all transitions is crude, and those within an ion's own shell, which colour many such crystals, are missing. If p, d or f levels of Pb form a band edge, spin–orbit coupling mixes them, which can brighten a weak or forbidden transition, though not one that parity forbids.", "Spin–orbit coupling, which is left out, narrows the band gap by an estimated 0.57 eV, and may move the onsets by as much. A solar cell's efficiency could be far from this one.", "The onsets share the error of HSE06's gap. In our tests on 44 magnetic insulators of 3d metals, HSE06 missed the measured gap, mostly an edge of absorption, by 0.7 eV on average, and was usually too wide.", "Coordinates of k are in the reciprocal axes of the conventional cell.", "The remaining notes are on the crystal's structure and ground state.", "In our tests on five chlorides and bromides, the gap in r²SCAN with a U was up to 1.5 eV too narrow.", "With spin–orbit coupling a gap in r²SCAN+U+rVV10 is usually too narrow, so it needn't be nearer the real one than the gap without.", "r²SCAN+U+rVV10 can choose the wrong magnetic order, or give one to a crystal that really has none."], "caution": "The crystal's structure or ground state is in some doubt; see the notes after the results.", "structure": {"cell": {"a": 6.842, "c": 18.42}, "sites": [["Na", "3a", 0, 0, 0], ["Na", "3a", 0, 0, 0.489], ["Pb", "3a", 0, 0, 0.1953], ["V", "3a", 0, 0, 0.6862], ["Cl", "9b", 0.0125, 0.3668, 0.4257], ["Cl", "9b", 0.0408, 0.6583, 0.268]], "relaxed_in": "r²SCAN+U+rVV10 (U = 1 eV on V)", "starting_structure": "a calculated one from the Alexandria database"}, "values": {"refractive_index_at_long_wavelengths": 1.83, "electronic_permittivity": 3.34, "refractive_index_at_589_nm": 1.87, "birefringence_at_long_wavelengths": 0.004, "birefringence_at_589_nm": 0.002, "abbe_number": 25, "onset_of_direct_absorption_at_1_per_μm_eV": 3.73, "onset_above_band_gap_eV": 0.21, "onset_of_direct_absorption_at_10_per_μm_eV": 4.45, "direct_absorption_at_589_nm_per_μm": 0, "efficiency_of_an_ideal_solar_cell_0.5_μm_thick_by_direct_absorption_percent": 0.5}, "ground_state": {"method": "r²SCAN+U+rVV10", "program": "dft", "energy_above_hull_meV_per_atom": 51, "magnetic_order": "ferromagnetic", "kind_of_order_is_decided_in_this_method": false}, "notes_on_the_results": {"notes": ["Every transition is moved up by 0.86 eV, which makes the least direct gap 3.65 eV, as in HSE06. The band gap in HSE06 is 3.53 eV, and without phonons nothing is absorbed between the two.", "The transition across r²SCAN+U+rVV10's least direct gap, at the zone-boundary point k = (0.5, 0, 0.5), is weak: its Kane energy 2|p|²/m is 0.01 eV, as a mean over polarisations (0.02 across c and 0.00 along c). The first transition at that point whose mean Kane energy is 1 eV or more lies 2.12 eV higher.", "The polarisations' onsets lie close together: their spread, from where one reaches 1 per μm to where all do, is 0.01 eV.", "Up to 11 eV, the mean ε₂, smoothed by 0.1 eV, has 5 peaks, of which the lowest in energy and the most prominent are 0.64 at 4.0 eV, 0.70 at 4.5 eV, 3.3 at 6.0 eV and 5.0 at 6.9 eV.", "The remaining notes are on the crystal's structure and ground state.", "The magnetic order is undecided, since the lowest states are too close to rank with confidence.", "The gap depends on the order: in r²SCAN+U+rVV10 and on the same k-points, another state, with opposed spins and no net moment, has a gap that is 0.20 eV wider."]}, "run_times": {"this_property": ["HSE06 single point with band energies (10 atoms, 3×3×3 k-mesh, bands at 3 k-points, spin-polarised): 34 s on 16 vCPUs (Intel Xeon).", "r²SCAN+U+rVV10 single point with independent-particle optics (10 atoms, 196 k-points, 96 bands, k·p interpolation between the k-points, spin-polarised): 44 s on 16 vCPUs (Intel Xeon).", "r²SCAN+U+rVV10 single point with independent-particle optics (10 atoms, 196 k-points, 1 k-point for the optics, 26 empty bands, spin-polarised): 52 s on 16 vCPUs (Intel Xeon).", "Together these used 35 vCPU-minutes."]}}